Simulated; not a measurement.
{"material": "amorphous Y₀.₆Ge₀.₄O₁.₇ on GaN", "family": "amorphous insulators on GaN and silicon carbide", "design": {"channel": "GaN", "host": "Y", "guest": "Ge", "share": 0.4, "nitrogen": 0}, "what": "one cell of amorphous Y₀.₆Ge₀.₄O₁.₇", "formula": "Y24Ge16O68", "method": "Quenched from the melt with the learned potential PET-MAD, which also gave the vibrations, and relaxed with its cell in r²SCAN (our DFT code). The gap with vibrations is from one snapshot, so its difference from the gap at rest is noisy. A gap is at Γ. It passes over one filled level for every 20 anions, and up to as many empty ones that are spread over fewer than ten atoms. The optical permittivity is from r²SCAN in VASP.", "check_against_measurements": {"summary": "Barriers for holes were compared with 18 photoemission values from three groups, mostly of simple oxides on GaN. A change of insulator within one group's values was 0.63 eV off, against 1.03 eV for predicting no change, but among the metal oxides alone it was hardly better than predicting no change. Barriers for electrons failed the same check (1.6 eV off, no better than no change), and oxynitrides, the interface's own dipole and the other properties are unchecked.", "properties": {"barrier for holes": {"bar": "missed, with an error in a change of 0.63 eV, where 0.5 was allowed and predicting no change gives 1.03", "least_change_taken_as_resolved": "0.65 eV"}}, "failed": {"barrier for electrons": "an error in a change of 1.63 eV, against a bar of 0.50 and 1.60 for predicting no change"}}, "known_limit": "Against 12 measured cases on GaN and SiC, ten of this method's conduction edges were within about 0.8 eV, as often high as low. MgO's was about 3 eV too low, and that of an oxide of Al and Ti 1.5 eV too high. So a change in the barrier for electrons between insulators was no better than predicting none.", "caveats": ["By our own rule, a cell is partly crystallised if its cations' strongest Bragg peak is over half a perfect crystal's. Glassy ones have 0.15 to 0.4 of it, and some lie between.", "The hybrid's gaps of these glasses can miss those of real films by about 2 eV either way. Silica's is 9.9 eV against a measured 8.9 (Afanas'ev and Stesmans, 2000), and MgO's barriers on GaN are 2.3 eV for holes and 0.1 for electrons, against a measured 1.2 and 2.8 (Supardan and colleagues, 2019)."], "quench_ps": 14.1, "partly_crystallised": false, "density_g_cm3": 4.828, "optical_permittivity_zz": 3.494, "gap_ev": {"r2scan": 3.593, "hse06": 4.638, "dielectric_dependent_pbe0": 5.714, "dielectric_dependent_pbe0_with_vibrations": 5.713}, "cations": {"Ge": {"anions_around": 4.062, "median_bond_angstrom": 1.761}, "Y": {"anions_around": 6.667, "median_bond_angstrom": 2.328}}, "largest_force_left_ev_angstrom": 0.031, "structure_from_learned_potential": {"lattice_angstrom": [[11.536, 0.0, 0.0], [0.0, 11.536, 0.0], [0.0, 0.0, 11.536]], "sites_fractional": [["O", 0.0637, 0.1658, 0.7033], ["O", 0.2251, 0.0692, 0.3821], ["Ge", 0.5758, 0.237, 0.7788], ["O", 0.4521, 0.3079, 0.7335], ["O", 0.9631, 0.7923, 0.6613], ["O", 0.4105, 0.6657, 0.3454], ["O", 0.2622, 0.283, 0.5256], ["O", 0.9757, 0.7498, 0.4414], ["O", 0.0655, 0.747, 0.2358], ["Y", 0.19, 0.0238, 0.0225], ["O", 0.4344, 0.0584, 0.2394], ["Y", 0.0388, 0.5076, 0.8826], ["O", 0.8864, 0.9699, 0.295], ["Y", 0.5662, 0.4062, 0.0392], ["O", 0.5106, 0.2186, 0.0964], ["Y", 0.598, 0.0301, 0.5424], ["O", 0.0386, 0.4561, 0.6974], ["Y", 0.1007, 0.2987, 0.1409], ["Y", 0.6065, 0.6396, 0.2694], ["O", 0.3755, 0.3026, 0.2977], ["O", 0.4132, 0.627, 0.6281], ["O", 0.3973, 0.3901, 0.9514], ["Y", 0.03, 0.5745, 0.3361], ["Y", 0.444, 0.4951, 0.7818], ["Y", 0.8598, 0.1194, 0.6383], ["Ge", 0.3935, 0.1964, 0.1851], ["O", 0.6807, 0.6316, 0.0907], ["O", 0.2664, 0.1807, 0.8713], ["Y", 0.6833, 0.3199, 0.5041], ["O", 0.5233, 0.1071, 0.8463], ["Y", 0.7907, 0.7405, 0.5465], ["Y", 0.9792, 0.8046, 0.8526], ["Y", 0.34, 0.4979, 0.2646], ["Ge", 0.6516, 0.8625, 0.7569], ["Ge", 0.0247, 0.1206, 0.8416], ["O", 0.7465, 0.1331, 0.4709], ["O", 0.2813, 0.8722, 0.2765], ["O", 0.1546, 0.4529, 0.2539], ["O", 0.2548, 0.4325, 0.7718], ["Ge", 0.5194, 0.5636, 0.5378], ["O", 0.6857, 0.9574, 0.1867], ["O", 0.9377, 0.2137, 0.1813], ["Y", 0.757, 0.5395, 0.7942], ["Ge", 0.9332, 0.4385, 0.5904], ["O", 0.2738, 0.6591, 0.1591], ["O", 0.152, 0.3762, 0.9745], ["O", 0.1897, 0.811, 0.0028], ["Ge", 0.1375, 0.711, 0.1089], ["Ge", 0.7518, 0.8917, 0.3032], ["O", 0.5955, 0.4667, 0.6276], ["Ge", 0.3735, 0.0713, 0.8246], ["O", 0.7449, 0.0988, 0.0177], ["O", 0.8814, 0.5268, 0.2333], ["Ge", 0.7754, 0.4184, 0.2551], ["O", 0.8349, 0.5541, 0.6], ["O", 0.1667, 0.6457, 0.5433], ["O", 0.6557, 0.3126, 0.883], ["O", 0.9081, 0.8461, 0.0252], ["Y", 0.8943, 0.1594, 0.3585], ["Y", 0.3618, 0.8251, 0.6057], ["O", 0.6141, 0.6587, 0.4716], ["O", 0.1693, 0.8835, 0.5308], ["O", 0.2551, 0.1871, 0.127], ["O", 0.3361, 0.046, 0.6809], ["O", 0.8253, 0.3338, 0.3693], ["O", 0.049, 0.6036, 0.0563], ["Y", 0.8241, 0.262, 0.9734], ["Ge", 0.3694, 0.7565, 0.2322], ["O", 0.0821, 0.9926, 0.1673], ["O", 0.3724, 0.6538, 0.9008], ["O", 0.6496, 0.4624, 0.3319], ["O", 0.514, 0.2153, 0.4746], ["O", 0.8814, 0.6456, 0.8917], ["Y", 0.8587, 0.6773, 0.0932], ["O", 0.2809, 0.8398, 0.7674], ["Ge", 0.3941, 0.2999, 0.4559], ["Ge", 0.0736, 0.7648, 0.5608], ["O", 0.6164, 0.8647, 0.9063], ["Ge", 0.2532, 0.7396, 0.871], ["O", 0.748, 0.9545, 0.6789], ["Ge", 0.2725, 0.334, 0.89], ["O", 0.7374, 0.364, 0.1198], ["O", 0.8743, 0.1335, 0.8263], ["O", 0.4807, 0.5304, 0.1531], ["O", 0.7021, 0.8919, 0.4463], ["Y", 0.8952, 0.0157, 0.1013], ["O", 0.5894, 0.5448, 0.8889], ["O", 0.6602, 0.1884, 0.6631], ["Y", 0.1951, 0.464, 0.5942], ["O", 0.4913, 0.7926, 0.1546], ["O", 0.0036, 0.0796, 0.4873], ["O", 0.0324, 0.4436, 0.4745], ["O", 0.7756, 0.7438, 0.2785], ["Y", 0.18, 0.0975, 0.571], ["O", 0.0371, 0.1683, 0.987], ["O", 0.1235, 0.6743, 0.8282], ["Ge", 0.3487, 0.9936, 0.3474], ["O", 0.0747, 0.9786, 0.867], ["O", 0.4326, 0.9459, 0.4609], ["Y", 0.5418, 0.7025, 0.9883], ["O", 0.5295, 0.8884, 0.6688], ["O", 0.3694, 0.9892, 0.9538], ["O", 0.4129, 0.4582, 0.4613], ["Y", 0.5818, 0.0274, 0.0395], ["O", 0.8771, 0.4154, 0.8797], ["O", 0.8524, 0.3123, 0.6031], ["Y", 0.0741, 0.9202, 0.3381], ["O", 0.7069, 0.7239, 0.7213]]}, "structure_after_r2scan": {"lattice_angstrom": [[11.459, -0.213, 0.045], [-0.213, 11.155, -0.254], [0.045, -0.254, 11.806]], "sites_fractional": [["O", 0.0646, 0.1659, 0.7161], ["O", 0.2389, 0.0861, 0.3938], ["Ge", 0.5603, 0.2231, 0.7775], ["O", 0.4426, 0.2955, 0.7295], ["O", 0.9589, 0.8118, 0.6621], ["O", 0.42, 0.6755, 0.3361], ["O", 0.2681, 0.3018, 0.5281], ["O", 0.9834, 0.741, 0.4492], ["O", 0.0536, 0.7534, 0.2321], ["Y", 0.1888, 0.0245, 0.0325], ["O", 0.434, 0.0596, 0.2408], ["Y", 0.0384, 0.5047, 0.876], ["O", 0.8905, 0.9837, 0.3089], ["Y", 0.574, 0.4115, 0.0451], ["O", 0.5152, 0.2197, 0.0995], ["Y", 0.5984, 0.0195, 0.5465], ["O", 0.0449, 0.4802, 0.6902], ["Y", 0.0953, 0.3026, 0.1365], ["Y", 0.6099, 0.6414, 0.2634], ["O", 0.3761, 0.3032, 0.2984], ["O", 0.4054, 0.6125, 0.6289], ["O", 0.397, 0.3822, 0.9481], ["Y", 0.0257, 0.5761, 0.3273], ["Y", 0.4424, 0.4876, 0.7858], ["Y", 0.8713, 0.1061, 0.6367], ["Ge", 0.3945, 0.1965, 0.1837], ["O", 0.6798, 0.6318, 0.086], ["O", 0.2557, 0.1625, 0.8716], ["Y", 0.6847, 0.3122, 0.5223], ["O", 0.5157, 0.0837, 0.833], ["Y", 0.7892, 0.743, 0.5517], ["Y", 0.9582, 0.8106, 0.853], ["Y", 0.3441, 0.4993, 0.2572], ["Ge", 0.643, 0.8556, 0.7558], ["Ge", 0.0313, 0.1058, 0.8469], ["O", 0.7498, 0.1254, 0.4796], ["O", 0.2781, 0.8749, 0.2853], ["O", 0.1561, 0.4552, 0.2509], ["O", 0.2495, 0.4234, 0.7732], ["Ge", 0.5222, 0.5588, 0.5442], ["O", 0.6932, 0.9694, 0.1973], ["O", 0.9411, 0.222, 0.2075], ["Y", 0.7529, 0.5316, 0.79], ["Ge", 0.944, 0.4456, 0.5841], ["O", 0.2662, 0.6601, 0.1692], ["O", 0.1443, 0.3696, 0.967], ["O", 0.203, 0.8149, 0.0206], ["Ge", 0.1355, 0.7111, 0.1132], ["Ge", 0.756, 0.8988, 0.3081], ["O", 0.5935, 0.464, 0.6358], ["Ge", 0.3618, 0.0374, 0.8282], ["O", 0.741, 0.0908, 0.0176], ["O", 0.8764, 0.5221, 0.2313], ["Ge", 0.771, 0.4021, 0.2315], ["O", 0.8293, 0.5438, 0.5972], ["O", 0.1878, 0.6821, 0.5825], ["O", 0.6418, 0.306, 0.8806], ["O", 0.9106, 0.8539, 0.03], ["Y", 0.9029, 0.1837, 0.3813], ["Y", 0.345, 0.832, 0.6092], ["O", 0.6264, 0.6369, 0.4677], ["O", 0.1675, 0.9042, 0.5347], ["O", 0.257, 0.1987, 0.1243], ["O", 0.3347, 0.038, 0.6781], ["O", 0.7863, 0.3375, 0.3624], ["O", 0.0482, 0.5967, 0.0545], ["Y", 0.8114, 0.2448, 0.9361], ["Ge", 0.3714, 0.7649, 0.2296], ["O", 0.0837, 0.0092, 0.1791], ["O", 0.3646, 0.654, 0.8963], ["O", 0.627, 0.4501, 0.2476], ["O", 0.5124, 0.2132, 0.4751], ["O", 0.8804, 0.637, 0.8951], ["Y", 0.8607, 0.6784, 0.0935], ["O", 0.3062, 0.8648, 0.7954], ["Ge", 0.397, 0.3018, 0.45], ["Ge", 0.0732, 0.7805, 0.5678], ["O", 0.6098, 0.8597, 0.9016], ["Ge", 0.2531, 0.7524, 0.8822], ["O", 0.7414, 0.943, 0.6689], ["Ge", 0.2682, 0.3234, 0.8883], ["O", 0.7634, 0.3553, 0.0884], ["O", 0.8796, 0.0877, 0.8208], ["O", 0.4658, 0.5519, 0.1306], ["O", 0.6987, 0.8817, 0.4442], ["Y", 0.8887, 0.0306, 0.1176], ["O", 0.5896, 0.5426, 0.889], ["O", 0.6631, 0.1874, 0.6699], ["Y", 0.2102, 0.4863, 0.6024], ["O", 0.488, 0.8139, 0.1486], ["O", 0.0115, 0.0835, 0.4946], ["O", 0.0458, 0.4619, 0.4723], ["O", 0.7813, 0.7484, 0.2698], ["Y", 0.188, 0.1133, 0.5803], ["O", 0.0199, 0.1597, 0.9918], ["O", 0.1189, 0.6932, 0.8347], ["Ge", 0.3545, 1.0, 0.3554], ["O", 0.0911, 0.9667, 0.8692], ["O", 0.4331, 0.9405, 0.4617], ["Y", 0.5332, 0.6969, 0.9937], ["O", 0.5257, 0.8676, 0.6626], ["O", 0.3727, 0.9977, 0.9754], ["O", 0.4333, 0.4614, 0.4472], ["Y", 0.5743, 0.0188, 0.0509], ["O", 0.8785, 0.3983, 0.8423], ["O", 0.8796, 0.3007, 0.5735], ["Y", 0.0765, 0.9359, 0.3419], ["O", 0.7108, 0.7174, 0.7234]]}, "run_times": ["r²SCAN and HSE06 on the channel's crystal in our DFT code (4 atoms): 11 s on 16 vCPUs (Intel Xeon).", "melt, quench and vibrations of the glass with PET-MAD, 6 runs (108 atoms): 858 to 2,234 s each on 4 vCPUs (AMD EPYC, Intel Xeon).", "r²SCAN relaxation of the glass in our DFT code, 6 runs (108 atoms): 226 to 385 s each on 16 vCPUs (AMD EPYC, Intel Xeon).", "levels of the glass in our DFT code, once with HSE06 and twice with dielectric-dependent PBE0, 6 runs (108 atoms): 315 to 548 s each on 16 vCPUs (AMD EPYC).", "melt and quench of the insulator on the channel with PET-MAD, 10 runs (285 atoms): 666 to 1,454 s each on 16 vCPUs (AMD EPYC, Intel Xeon).", "r²SCAN relaxation of the stack in our DFT code, 10 runs (375 atoms): 498 to 761 s each on 16 vCPUs (AMD EPYC, Intel Xeon)."]}